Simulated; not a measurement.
{"formula": "ScAl7N8", "space_group": "Cm", "property": "point defect", "of": {"defect": "interstitial N"}, "method": {"name": "HSE06 supercell at one k-point, with the atoms relaxed from where r²SCAN left them after a search in PBEsol, and corrected for its size, with r²SCAN's changes of energy in a larger supercell of 128 atoms", "program": "VASP 6.6.1, with our DFT code for the band gap and the permittivities, and pydefect 0.10.1 for the correction", "known_error": "This sort of defect wasn't checked systematically, but donors' levels deeper than 0.1 eV were 0.3 eV from measured ones on average, and anion vacancies' 0.5 eV; those tests had no larger supercell and no relaxation in the hybrid."}, "notes": ["Charges from +3 to −3 were calculated, in a supercell of 64 atoms whose images lie 9.8 Å apart. There, at one mean-value k-point, away from Γ, VASP relaxed 86 defect structures with PBEsol, and then, with r²SCAN, the best at each charge that the defect held. A relaxation stops, often at its first step in the second functional, once it is predicted to gain under 4 meV more in the first or 8 meV in the second, and that gain is counted. One that runs out of steps may have up to 50 meV left. The size correction (after Kumagai and Oba) uses a static permittivity of 8.4 to 10.0 by axis.", "Each charge's spin was chosen in PBEsol, at a k-point that splits degenerate levels, so a higher one may be the true one. Only its likeliest places were calculated, so a lower one may have been missed. Only the nearest neighbours are listed, so longer bonds may be left out.", "The remaining notes are on the crystal's structure and ground state.", "The gap in r²SCAN is typically 20 to 30% too narrow, by our tests."], "caution": "Some of these results are doubtful; see the notes after them.", "values": {"host_band_gap_eV": 5.38, "stable_charges": null, "transition_levels": [{"charges": "+2/+1", "above_valence_band_eV": null, "below_conduction_band_eV": null}, {"charges": "+1/0", "above_valence_band_eV": null, "below_conduction_band_eV": null}, {"charges": "0/-1", "above_valence_band_eV": null, "below_conduction_band_eV": null}, {"charges": "-1/-3", "above_valence_band_eV": 4.75, "below_conduction_band_eV": 0.63}]}, "structure": {"cell": {"a": 10.037, "b": 6.321, "c": 7.426, "beta": 132.42}, "sites": [["Sc", "2a", 0, 0, 0], ["Al", "2a", 0.0914, 0, 0.6677], ["Al", "2a", 0.5068, 0, 0.0055], ["Al", "2a", 0.5827, 0, 0.6645], ["Al", "4b", 0.2544, 0.253, 0.5017], ["Al", "4b", 0.3413, 0.2476, 0.1728], ["N", "2a", 0.2063, 0, 1.0004], ["N", "2a", 0.2828, 0, 0.6683], ["N", "2a", 0.7004, 0, 0.0034], ["N", "2a", 0.762, 0, 0.6476], ["N", "4b", 0.0329, 0.2643, 0.1804], ["N", "4b", 0.4455, 0.2523, 0.5033]], "relaxed_in": "r²SCAN", "starting_structure": "an ordered model of a disordered alloy, made by putting other elements into a structure from the Materials Project or the Crystallography Open Database and relaxing it with the learned potential PET-OMat"}, "ground_state": {"method": "r²SCAN", "program": "our DFT code", "energy_above_hull_meV_per_atom": 84, "magnetic_order": "none"}, "notes_on_the_results": {"notes": ["VASP then relaxed the perfect cell and seven of the defect's structures in HSE06, on the same lattice. The perfect cell's atoms moved by up to 0.01 Å, which gained 0.00 eV, and the defect's structures were given the same moves beforehand. The valence-band top is the perfect cell's highest level, moved by r²SCAN's step from its k-point to the true top. The gap of 5.38 eV is HSE06's by our DFT code on r²SCAN's structure, plus the 0.03 eV by which relaxing widened it at the cell's k-point.", "The study in r²SCAN has these doubts. A separate search, for the crystal's doping limits, found this defect lower in the first supercell, with a formation energy at the valence-band top of 2.58 eV at a charge of +1. So which charges are stable isn't settled, nor is any level or energy that this undercuts. The hybrid started only from its structures, so a level beside a charge of +2, +1 and 0 isn't settled here either.", "With r²SCAN, VASP also relaxed the states that are stable or nearly so in a larger supercell, of 128 atoms whose images lie 11.9 Å apart, and corrected them likewise. That changed their energies by +0.09 eV at +3, −0.06 eV at +2, −0.01 eV at +1, +0.05 eV at 0, +0.18 eV at −1, +0.04 eV at −2 and −0.02 eV at −3. HSE06 wasn't run in that cell, and its energies at those charges are given the same changes. A still larger cell might move a level by up to as much again, either way.", "As the Fermi level rises through the gap, the defect's charge seems to go from +2 to +1, then 0, then −1, then −3. (+2/+1) isn't settled, and came out 1.39 eV above the valence-band top and 3.99 eV below the conduction-band bottom. (+1/0) isn't settled, and came out 1.62 eV above the valence-band top and 3.76 eV below the conduction-band bottom. (0/−1) isn't settled, and came out 2.96 eV above the valence-band top and 2.42 eV below the conduction-band bottom. (−1/−3) lies 4.75 eV above the valence-band top and 0.63 eV below the conduction-band bottom. It takes more than one electron at once (negative U), and there the charge −2 lies 1.09 eV higher.", "Counting from the valence-band top, the study from r²SCAN's energies, in HSE06's gap of 5.35 eV on r²SCAN's structure, has (+2/+1) at 1.40 eV; (+1/0) at 1.69 eV; (0/−1) at 3.02 eV; (−1/−3) at 4.74 eV. Not all of that study's levels are settled.", "At a charge of −3, it has 5 Al at 1.90 to 2.03 Å and 1 Sc at 2.16 Å. At a charge of −1, it has 1 N at 1.52 Å and 2 Al at 1.78 to 1.82 Å. At a charge of 0, with one unpaired electron and 62% of the atoms' spin on one N, it has 1 N at 1.37 Å. At a charge of +1, with two unpaired electrons and 83% of the atoms' spin on two N, it has 1 N at 1.27 Å. At a charge of +2, with one unpaired electron and 64% of the atoms' spin on one N, it has 1 N at 1.19 Å, and one Al atom has moved 0.8 Å away from it.", "At a charge of +3 it can rearrange, but the best such structure that was found misses being stable by 0.03 eV where it comes nearest: it has 3 N at 1.47 Å.", "The defect's own relaxation in HSE06 gained 0.03 eV at +3, 0.03 eV at +2, 0.03 eV at +1, 0.03 eV at 0, 0.02 eV at −1, 0.02 eV at −2 and 0.00 eV at −3.", "The following capture's numbers are only for information, and aren't settled, since its level isn't. At a charge of −1 the defect can capture a hole from the valence-band top, which frees 2.96 eV. The atoms then move, by 1.8 amu^½ Å in mass-weighted distance, and give 1.03 eV to phonons, so the emission peaks at 1.93 eV. Of that relaxation, 0.25 eV is the correction for the cell's size, mostly for the ions' polarisation beyond it. The motion and its forces are only those within the cell. By the forces that set off that motion, the phonons' mean energy is 92 meV, and so the Huang–Rhys factor is 11. That makes the band 0.73 eV wide at half its height in the cold, and 0.75 eV at 300 K. The two states' parabolas cross 0.90 eV up, which is the classical barrier to capture without light. Any error in HSE06's gap passes into these energies.", "HSE06 often makes so wide a gap too narrow, by a few tenths of an eV or, in the widest, by over 2 eV, so levels may lie further from one edge or both than is given, and one just inside the true gap may be missed."]}, "run_times": {"this_property": ["Our DFT code, r²SCAN single point (16 atoms, 63 k-points): 8 s on 4 vCPUs (AMD EPYC).", "Our DFT code, HSE06 single point with band energies (16 atoms, 32 k-points, bands at 3 k-points): 47 s on 16 vCPUs (AMD EPYC).", "Our DFT code, r²SCAN single point with band energies (16 atoms, 108 k-points, bands at 4 k-points): 12 s on 4 vCPUs (AMD EPYC).", "Our DFT code, r²SCAN DFPT Γ-point phonons, permittivity and Born charges with their ground state (16 atoms, 63 k-points, 63-point k-mesh for the density and further k-points of its own for the field's response): 95 s on 16 vCPUs (Intel Xeon).", "pydefect, finite-size charge corrections, 103 runs: 1 to 3 s each on 4 vCPUs, summing to 3.7 min.", "Its runs, timed or not, include those on the perfect crystal, and the semilocal search for the defect's structures."]}}